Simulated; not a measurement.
{"formula": "YVOSe2", "space_group": "C2/m", "property": "surface energy and work function", "of": {"face": "(2 0 -1)", "termination": "half a plane of V, with Se at 0.44 Å beneath it as cut"}, "method": {"name": "r²SCAN on a slab", "program": "dft", "known_error": "In our r²SCAN tests on four faces of Fe and Ni, work functions were 0.25 to 1.0 eV too low, and Fe's mean surface energy matched measurement; other magnets' are untested."}, "notes": ["The slab was started in the crystal's magnetic order, and no other was tried at the face.", "The surface stress is rough: in our test on one face of a metal, it went from 0.8 to 1.9 N/m with the mesh and the thickness.", "The moments are sizes, for each element's outermost atoms, however deep those lie. Each is within a sphere whose radius is about 0.4 of its atom's shortest bond, so a change in that bond at the face changes the value by that alone.", "The cut leaves half of one plane on each side, and a face that ends in a whole plane can have very different values.", "The cut breaks 10.9 Y–Se (3.12 Å), 5.5 V–Se (2.60 Å) and 2.7 V–O (2.00 Å) bonds per nm², for the two new faces together.", "The slab is bare and stoichiometric. A learned potential (PET-OMat) chose its cut and starting positions, from which r²SCAN relaxed it. A reconstruction may have been missed, and no other thickness was tried.", "The remaining notes are on the crystal's structure and ground state.", "r²SCAN can give a metal moments that are too large, or that the real one lacks, and can choose the wrong order."], "caution": "Some of these results are doubtful; see the notes after them.", "values": {"surface_energy_J_per_m2": 0.61, "work_function_eV": 5.06, "tensile_surface_stress_averaged_over_directions_N_per_m": -0.2, "outer_atoms_move_out_from_slab_middle_A": {"V": -1.11}, "moment_within_spheres_of_topmost_atoms_μB": {"V": 0.81}, "their_moment_within_spheres_in_the_crystal_μB": {"V": 1.54}}, "structure": {"cell": {"a": 11.596, "b": 3.681, "c": 8.471, "beta": 93.58}, "sites": [["Y", "4i", 0.2261, 0, 0.3177], ["V", "2a", 0, 0, 0], ["V", "2d", 0, 0.5, 0.5], ["O", "4i", 0.3347, 0, 0.5562], ["Se", "4i", 0.058, 0, 0.7059], ["Se", "4i", 0.3535, 0, 0.9452]], "relaxed_in": "r²SCAN", "starting_structure": "a guess, made by putting other elements into another crystal's structure, and relaxing or resizing it with learned potentials", "slab": {"atoms": 60, "thickness_A": 14.8, "surface_cell": {"a": 7.36, "b": 10.13, "gamma": 79.5}}}, "ground_state": {"method": "r²SCAN", "program": "dft", "energy_above_hull_meV_per_atom": 62, "magnetic_order": "ferromagnetic", "kind_of_order_is_decided_in_this_method": false}, "notes_on_the_results": {"notes": ["Relaxing moves V atoms by up to 1.6 Å, so the values are of a face that has rearranged, and may no longer end as it was cut.", "The remaining notes are on the crystal's structure and ground state.", "The magnetic order is undecided, since the lowest states are too close to rank with confidence.", "The ground state's bands, in r²SCAN, touch or overlap only slightly, and that functional can close a real gap."]}, "run_times": {"this_property": ["The learned potential PET-OMat, first guess at the structure, which DFT may not use (10 atoms): 8 s on 4 vCPUs (Intel Xeon).", "The learned potential PET-OMat, screening and relaxations of candidate slabs, 3 runs (at most 96 atoms): from 44 s (1 face) to 6.1 min (16 faces) on 16 vCPUs (AMD EPYC), summing to 7.6 min.", "r²SCAN relaxation in a fixed cell, 4 runs (spin-polarised, cell with vacuum): from 4.3 min (40 atoms, 40 k-points, 7 steps) to 7.4 min (40 atoms, 30 k-points, 6 steps) on 16 vCPUs (AMD EPYC), summing to 25 min.", "r²SCAN single point, 8 runs (spin-polarised): from 1.8 min (20 atoms, 600 k-points) to 10 min (60 atoms, 48 k-points, cell with vacuum) on 16 vCPUs, summing to 43 min.", "Together these used 20 vCPU-hours.", "These runs were for 4 cuts of its faces together."]}}